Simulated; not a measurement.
{"material": "amorphous Ta₆₄Hf₃₆ oxide", "family": "amorphous high-κ oxides", "design": {"base": "Hf", "second": "Ta", "second_percent": 64, "third": null, "third_percent": 0, "fourth": null, "fourth_percent": 0, "nitrogen": 0}, "nominal_atomic_percent": {"Hf": 10.84, "O": 69.88, "Ta": 19.28}, "method": "One cell of this glass, which learned potentials quenched from the melt and DFT then relaxed. One cell's values scatter about the glass's. Springs kept the hot anions from pairing. So fast a quench leaves more disorder than a real glass has, and the composition may really crystallise or unmix. VASP then calculated the cells in r²SCAN+rVV10 at one k-point, without spin. A learned potential proposes how the ions follow a strain or a field, and directions in which it slides are pinned. That can leave one cell's modulus a fifth too high. The moduli are Voigt's averages, an upper bound. Neighbours are counted within 1.32 times the cation's usual distance to its three nearest anions, and their means are over the cations. The mean bond length averages each kind of bond's median. The formation energy is from the elements' crystals and molecules, with no correction. The electrons' responses are plain r²SCAN's. The spectrum is of independent electrons on a finer mesh, with the empty bands raised by HSE06's shift. Tauc's line is fitted where α is 30,000 to 200,000 per cm, and no gap is given where it ends well below the cells' lowest transitions. The index is at 633 nm, from ε∞ in a finite field, with that spectrum's dispersion.", "check_against_measurements": {"summary": "Against measurements on dense films and bulk glasses of oxides and oxynitrides, this method's mean error, and its root-mean-square error in a change, were: density 1% low and 5% (45 cases); Young's modulus 18% low and 21% (29 cases); index 1% high and 3% (34 cases); dielectric constant κ 3% low and 37% (76 cases); Tauc gap 13% low and 23% (31 cases, and 1 with no value). Over amorphous materials of all sorts, they were 1% high and 2% for 50 bond lengths, and 1% high and 13% for 53 coordination numbers. No formation energy or thermal conductivity was compared.", "properties": {"density": {"bar": "met", "least_change_taken_as_resolved": "12%"}, "Young's modulus": {"bar": "missed, with an error in a change of 21% (23% among films), against a bar of 11% and 64% for predicting no change", "least_change_taken_as_resolved": "26%"}, "refractive index": {"bar": "missed, with an error in a change of 4.1% among films, against a bar of 3.5% and 19% for predicting no change", "least_change_taken_as_resolved": "7%"}, "dielectric constant κ": {"bar": "missed, with an error in a change of 37% (45% among films), against a bar of 15% and 90% for predicting no change", "least_change_taken_as_resolved": "57%"}, "Tauc gap": {"bar": "missed, with an error in a change of 23%, against a bar of 9% and 39% for predicting no change", "least_change_taken_as_resolved": "26%"}, "mean bond length": {"bar": "missed, with an error in a change of 2.7% among films, against a bar of 2% and 22% for predicting no change", "least_change_taken_as_resolved": "4%"}, "mean coordination number": {"bar": "missed, with an error in a change of 13% (15% among films), against a bar of 10% and 69% for predicting no change", "least_change_taken_as_resolved": "17%"}}}, "atoms_in_the_cell": {"Hf": 11, "O": 72, "Ta": 20}, "density_g_per_cm3": 7.887, "youngs_modulus_gpa": 109.645, "mean_coordination": 5.871, "mean_bond_length_angstrom": 2.011, "formation_energy_ev_per_atom": -3.244, "static_dielectric_constant": 15.299, "refractive_index": 2.064, "tauc_gap_ev": 4.779, "bulk_modulus_gpa": 75.857, "shear_modulus_gpa": 43.541, "electronic_dielectric_constant": 4.103, "hse06_gap_between_levels_at_gamma_ev": 4.821, "failures": [], "structure_from_the_learned_potential": {"cubic_cell_side_angstrom": 11.38, "positions_angstrom": {"Hf": [[7.269, 4.578, 0.63], [9.993, 1.335, 6.321], [1.512, 3.674, 3.283], [5.087, 2.642, 9.594], [5.368, 7.446, 0.893], [11.187, 10.334, 4.841], [7.592, 4.612, 8.021], [1.887, 6.342, 1.369], [8.393, 6.723, 4.843], [9.965, 5.567, 2.113], [7.746, 9.458, 6.6]], "O": [[7.359, 9.304, 8.645], [8.884, 8.166, 0.094], [10.087, 5.693, 4.343], [1.085, 7.983, 8.62], [4.33, 9.798, 4.402], [4.678, 11.111, 10.963], [6.861, 6.467, 11.322], [3.187, 8.473, 6.623], [6.046, 0.077, 3.24], [4.836, 9.349, 1.828], [3.617, 6.946, 0.209], [5.712, 8.381, 6.662], [0.041, 9.068, 6.357], [4.067, 6.139, 5.369], [4.659, 9.955, 8.449], [5.457, 5.277, 1.641], [5.297, 1.82, 5.383], [8.669, 1.176, 1.814], [7.697, 2.124, 4.116], [3.075, 2.501, 2.723], [1.341, 2.478, 8.56], [0.554, 5.082, 2.253], [3.561, 3.873, 9.3], [8.093, 1.859, 6.852], [0.987, 4.183, 5.1], [11.01, 7.382, 1.654], [9.902, 3.007, 4.978], [7.597, 11.134, 10.716], [2.548, 4.331, 0.577], [2.392, 8.012, 2.429], [1.211, 6.606, 10.903], [6.184, 10.911, 6.43], [5.543, 7.408, 2.992], [5.995, 0.872, 8.786], [10.748, 0.981, 8.265], [10.672, 3.239, 7.25], [10.032, 1.529, 10.701], [10.113, 9.215, 3.604], [8.787, 3.878, 2.489], [8.632, 7.022, 2.747], [1.438, 10.932, 9.294], [6.013, 2.732, 1.76], [7.283, 8.751, 4.663], [9.009, 3.58, 9.099], [8.996, 7.828, 6.437], [1.569, 10.255, 3.927], [5.05, 3.783, 3.731], [5.972, 3.182, 7.768], [8.671, 5.082, 6.403], [3.067, 0.035, 6.862], [6.115, 8.69, 10.704], [2.654, 9.287, 10.657], [3.704, 6.882, 8.73], [0.404, 3.748, 10.364], [8.051, 6.233, 9.044], [9.201, 10.759, 6.336], [4.144, 2.583, 0.07], [11.144, 6.065, 7.08], [5.95, 5.778, 7.503], [3.136, 5.201, 2.809], [2.645, 10.848, 1.394], [10.116, 0.633, 4.269], [11.354, 2.547, 2.677], [7.648, 9.444, 2.074], [3.306, 1.293, 9.436], [6.583, 3.739, 10.384], [10.186, 10.286, 0.943], [1.674, 1.413, 11.338], [0.564, 0.52, 6.164], [9.112, 5.194, 0.4], [9.673, 8.301, 8.999], [6.724, 5.687, 4.626]], "Ta": [[6.023, 1.96, 3.57], [7.913, 7.828, 9.963], [10.842, 7.858, 7.632], [10.638, 2.719, 9.24], [4.222, 9.949, 6.484], [5.92, 10.41, 9.753], [4.143, 3.643, 1.677], [1.505, 0.717, 7.878], [2.985, 9.708, 2.824], [2.24, 3.036, 10.408], [9.58, 2.251, 3.212], [2.405, 7.623, 9.91], [10.673, 4.617, 5.919], [5.058, 5.697, 3.815], [4.603, 6.919, 7.043], [9.594, 8.625, 1.885], [6.209, 9.545, 3.221], [2.734, 11.272, 10.818], [9.101, 0.265, 0.279], [6.333, 1.452, 6.919]]}}, "structure_relaxed_by_dft": {"cubic_cell_side_angstrom": 11.234, "positions_angstrom": {"Hf": [[6.994, 4.395, 0.325], [9.749, 1.43, 6.479], [1.567, 3.506, 3.332], [4.92, 2.505, 9.109], [5.278, 7.33, 0.794], [0.032, 10.357, 4.756], [7.468, 4.355, 7.866], [1.733, 6.222, 1.364], [8.352, 6.644, 4.868], [9.806, 5.383, 2.194], [7.446, 9.365, 6.516]], "O": [[7.28, 9.177, 8.526], [8.788, 7.842, 0.16], [10.083, 5.675, 4.334], [1.131, 8.054, 8.48], [4.348, 9.566, 4.266], [4.651, 11.136, 10.75], [6.684, 6.306, 10.977], [3.114, 8.216, 6.443], [5.984, 0.078, 3.021], [4.786, 9.239, 1.703], [3.499, 6.848, 0.231], [5.658, 8.176, 6.583], [11.116, 9.382, 6.45], [3.991, 5.956, 5.235], [4.561, 9.79, 8.299], [5.364, 5.221, 1.513], [5.174, 1.654, 5.116], [8.498, 1.073, 2.005], [7.592, 1.909, 4.487], [3.124, 2.376, 2.62], [1.225, 2.512, 8.541], [0.523, 4.763, 2.202], [3.445, 3.832, 8.966], [8.053, 2.458, 7.072], [1.079, 4.116, 5.12], [10.955, 7.126, 1.667], [9.91, 2.942, 5.068], [7.482, 11.011, 10.588], [2.582, 4.355, 0.517], [2.306, 7.883, 2.45], [1.122, 6.536, 10.726], [5.875, 10.689, 6.135], [5.539, 7.326, 2.875], [6.053, 0.768, 8.421], [10.533, 0.991, 8.317], [10.517, 3.355, 7.369], [9.846, 1.565, 10.778], [10.26, 9.141, 3.512], [8.823, 3.715, 2.832], [8.569, 6.944, 2.782], [1.293, 10.775, 9.272], [6.08, 2.75, 1.564], [7.227, 8.641, 4.565], [8.916, 3.747, 9.266], [8.921, 7.915, 6.372], [1.808, 10.319, 3.957], [5.106, 3.704, 3.568], [5.707, 2.974, 7.298], [8.634, 5.11, 6.314], [2.842, 11.142, 6.731], [6.047, 8.595, 10.55], [2.76, 9.176, 10.496], [3.657, 6.701, 8.627], [0.393, 3.834, 10.387], [7.943, 6.173, 8.761], [8.204, 0.017, 6.607], [4.155, 2.624, 11.111], [11.099, 6.168, 6.973], [5.848, 5.541, 7.365], [3.091, 5.054, 2.783], [2.558, 10.713, 1.331], [9.783, 0.456, 4.526], [0.104, 2.17, 2.883], [7.687, 9.387, 2.013], [3.193, 1.201, 9.086], [6.43, 3.686, 9.788], [10.12, 10.086, 0.856], [1.711, 1.484, 11.164], [0.502, 0.762, 6.121], [8.835, 4.861, 0.567], [9.606, 8.25, 9.002], [6.659, 5.645, 4.568]], "Ta": [[6.065, 1.918, 3.471], [7.822, 7.661, 9.808], [10.701, 7.926, 7.569], [10.46, 2.781, 9.332], [4.067, 9.783, 6.358], [5.863, 10.311, 9.566], [4.122, 3.567, 1.57], [1.418, 0.738, 7.867], [3.012, 9.553, 2.728], [2.224, 3.099, 10.24], [9.537, 2.076, 3.37], [2.382, 7.514, 9.773], [10.624, 4.617, 5.944], [5.028, 5.619, 3.703], [4.52, 6.717, 6.926], [9.562, 8.462, 1.866], [6.177, 9.407, 3.117], [2.7, 11.127, 10.658], [8.935, 0.222, 0.405], [6.516, 1.349, 6.542]]}}, "run_times": ["melt and quench on the learned potential PET-MAD-S 1.6, 3 runs (103 atoms): 5,179 to 5,511 s each on 4 vCPUs (AMD EPYC).", "r²SCAN+rVV10 relaxation in VASP, 6 runs (96 to 103 atoms): 617 to 3,666 s each on 16 vCPUs (AMD EPYC, Intel Xeon).", "r²SCAN response to a field in VASP, 4 runs (96 to 103 atoms): 1,430 to 2,999 s each on 16 vCPUs (AMD EPYC, Intel Xeon).", "r²SCAN+rVV10 force constants in VASP, 4 runs (96 to 103 atoms): 521 to 688 s each on 16 vCPUs (AMD EPYC, Intel Xeon).", "r²SCAN+rVV10 elastic constants in VASP, 6 runs (96 to 103 atoms): 756 to 1,536 s each on 16 vCPUs (AMD EPYC, Intel Xeon).", "HSE06 levels in VASP, 4 runs (96 to 103 atoms): 268 to 416 s each on 16 vCPUs (AMD EPYC, Intel Xeon).", "r²SCAN optical spectrum in VASP, 4 runs (96 to 103 atoms): 710 to 1,037 s each on 16 vCPUs (AMD EPYC, Intel Xeon).", "melt and quench on the learned potential PET-MAD-S 1.6 (with VASP's single points, to correct its pressure), 3 runs (96 to 103 atoms): 7,442 to 8,155 s each on 4 vCPUs (AMD EPYC).", "r²SCAN response to a field in VASP (again, by damped steps, as the Born charges had missed their sum rule) (96 atoms): 2,935 s on 16 vCPUs (AMD EPYC)."]}